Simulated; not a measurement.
{"formula": "Ga2O3", "space_group": "R-3", "property": "band gap under pressure", "method": {"name": "r²SCAN, from cells of slightly less and more volume with the shape and atoms relaxed, at 0 K", "program": "dft", "known_error": "In our tests of r²SCAN on nine mostly stiff crystals without moments, the gap's dE/d ln V was on average 1.0 eV from the measured one and its dE/dP 7 meV per GPa, though a soft crystal's error per GPa can be many times that."}, "notes": ["The remaining notes are on the crystal's structure and ground state.", "The gap in r²SCAN is typically 20 to 30% too narrow, by our tests."], "caution": "The crystal's structure or ground state is in some doubt; see the notes after the results.", "structure": {"cell": {"a": 5.024, "c": 13.85}, "sites": [["Ga", "3a", 0, 0, 0], ["Ga", "3b", 0, 0, 0.5], ["Ga", "6c", 0, 0, 0.2005], ["O", "18f", 0.0145, 0.3133, 0.0913]], "relaxed_in": "r²SCAN", "starting_structure": "a calculated one from the Alexandria database"}, "values": {"gap_slope_with_pressure_meV_per_GPa": 49.9, "gap_slope_with_log_volume_eV": -9.25, "least_direct_gap_slope_with_log_volume_eV": -9.41, "hydrostatic_bulk_modulus_GPa": 185}, "measured": ["Measured on Ga2O3 (β, C2/m): bulk modulus 185 GPa (single crystal).", "Measured on Ga2O3 (β, C2/m): bulk modulus 185 GPa (Voigt average from measured single-crystal stiffnesses).", "Measured on Ga2O3 (β, C2/m): bulk modulus 185 GPa (298 K, Voigt average of measured single-crystal stiffnesses)."], "ground_state": {"method": "r²SCAN", "program": "dft", "energy_above_hull_meV_per_atom": 88, "band_gap_eV": 3.53, "magnetic_order": "none"}, "notes_on_the_results": {"notes": ["With 2% less and more volume (steps of 0.02 in ln V), and the shape and atoms relaxed, the pressure changes by +3.87 and −3.54 GPa, which is a bulk modulus of 185 GPa. Each 1% of volume changes a by 0.25% and c by 0.50%.", "The r²SCAN gap changes by +185 meV when squeezed and by −185 meV when stretched, so dE/d ln V is −9.25 eV and dE/dP is 49.9 meV per GPa.", "The least direct gap changes by +188 meV when squeezed and by −188 meV when stretched, so its dE/d ln V is −9.41 eV and its dE/dP is 50.8 meV per GPa.", "The remaining notes are on the crystal's structure and ground state.", "The crystal lies 88 meV per atom above another structure of this formula, a measured one (COD 2004987) in space group C2/m."]}, "run_times": {"this_property": ["r²SCAN relaxation in a fixed cell, 5 runs (10 atoms, 432 k-points): from 4 s (1 step) to 11 s (4 steps) on 16 vCPUs (Intel Xeon), summing to 40 s.", "r²SCAN single point with band energies, 3 runs (10 atoms, 98 k-points, bands at 42 k-points): 10 to 11 s each on 4 vCPUs (Intel Xeon), summing to 32 s.", "Together these used 13 vCPU-minutes."]}}